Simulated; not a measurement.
{"formula": "LaHg2", "space_group": "P6/mmm", "property": "plasma frequency and Fermi velocity", "method": {"name": "r²SCAN", "program": "The DFT code and BoltzTraP2 26.3.1", "known_error": "In our tests on 28 metals, its plasma frequencies missed the measured ones by 13% in the median and were mostly too high, most of all in the magnets Fe and FeSn, at 1.7 and 2.6 times the measured."}, "notes": ["BoltzTraP2 interpolated the bands from 481 irreducible k-points. The sums over the Fermi surface are at 300 K, without spin–orbit coupling. The plasma frequency is Drude's, unscreened. All electrons are taken to have one mean free path λ, which isn't calculated. Correlations that make electrons heavier are left out.", "These are the figures of the magnetic order that is given, and can change much with that order.", "The remaining notes are on the crystal's structure and ground state.", "A measured crystal that otherwise matches it is reported with a distortion to a lower symmetry, which the calculated one lacks."], "caution": "The crystal's structure or ground state is in some doubt; see the notes after the results.", "values": {"plasma_frequency_eV": 4.72, "rms_fermi_velocity_1e5_m_per_s": 5.66, "resistivity_times_mean_free_path_1e-16_ohm_m2": 13.4, "lowest_plasma_frequency_eV": 4.08, "highest_plasma_frequency_eV": 5.79, "resistivity_times_mean_free_path_along_best_axis_1e-16_ohm_m2": 8.54, "resistivity_times_mean_free_path_along_worst_axis_1e-16_ohm_m2": 18.7, "spin_polarisation_of_current_percent": 11}, "structure": {"cell": {"a": 5.016, "c": 3.654}, "sites": [["La", "1a", 0, 0, 0], ["Hg", "2d", "1/3", "2/3", 0.5]], "relaxed_in": "r²SCAN", "starting_structure": "a calculated one from the Materials Project"}, "ground_state": {"method": "r²SCAN", "program": "dft", "energy_above_hull_meV_per_atom": 0, "magnetic_order": "ferromagnetic", "kind_of_order_is_decided_in_this_method": false}, "notes_on_the_results": {"notes": ["The plasma frequency is 4.08 eV in the ab plane and 5.79 along c, with a root mean square of 4.72.", "The resistivity times λ is 18.7 × 10⁻¹⁶ Ω m² in the ab plane and 8.54 along c, with a harmonic mean of 13.4.", "The mean plasma frequency is 3.52 eV for the majority spin and 3.14 eV for the minority spin, which add in squares. In these sums the two spins have 0.43 and 0.28 states per eV and atom, with root-mean-square velocities of 5.41 and 6.02 × 10⁵ m/s. With one relaxation time, the current's spin polarisation is 11%, in favour of the majority spin.", "The remaining notes are on the crystal's structure and ground state.", "The magnetic order is undecided, since a rougher run with opposed spins, which are slight within the atomic spheres, ended near or below parallel spins and wasn't followed up. DFT often gives a metal weak moments that the real one lacks, so this one's may not be real."]}, "run_times": {"this_property": ["r²SCAN single point with band energies, 2 runs (3 atoms, 3,042 k-points, spin-polarised): 20 s (bands at 84 k-points) and 23 s (bands at 210 k-points) on 4 vCPUs (AMD EPYC).", "r²SCAN single point with band energies, 3 runs (3 atoms, 3,042 k-points, spin-polarised): from 14 s to 15 s (both of those: bands at 320 k-points) on 16 vCPUs (AMD EPYC), summing to 43 s.", "BoltzTraP2, band interpolation and Boltzmann transport, 3 runs (3 atoms, 8 bands): from 17 s (84 irreducible k-points) to 19 s (481 irreducible k-points) on 4 vCPUs (Intel Xeon), summing to 53 s.", "Together these used 18 vCPU-minutes."]}}